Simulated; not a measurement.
{"series": "Core levels after adsorption of compounds of Mo on bare Ru(0001)", "what_changes": "the ligands", "about": "These values are gathered from the members' own records, and the series may have further members that aren't given here. A pair of members is compared in the methods that have both. The methods disagree on it if two put it in opposite orders, each by more than any stated margin, and it's otherwise too close to tell if one is within that margin. Signs are counted likewise. A percentage is null where the mean size is within the margin. Agreement between methods doesn't show that they're right.", "quantities": [{"quantity": "Mo 3d5/2 binding energy from the Fermi level, in eV", "methods_and_checks": ["Plane-wave PAW DFT in VASP 6.6.1, as the difference of total energies with and without a core hole, corrected on a surface for the hole's periodic images. Each functional takes the same structure, which r²SCAN+rVV10 in our DFT code relaxed, mostly from a learned potential's proposal. Each element's binding energies are tied to one measured line, so the functionals' agreement on their size shows little, and it's their changes between members that test them. The runs have a frozen core, and on our test molecules r²SCAN's 2p shifts of Al, Si, P and S were on average 6 to 7% larger than all-electron PySCF's, by up to 0.6 eV, and some metals' were off by as large a share or more. A small shift whose initial- and final-state parts nearly cancel can be off by a larger one. A member with unlike atoms of an element gives the sort that its note names. Unless the quantity names an element, that atom can be of another element from one member to the next, as the one that binds comes first. Outside metals each face has its own zero, its vacuum level, so a change of binding energy between faces includes that of their potentials, and spectra wouldn't show it as it stands. Members can differ in their site and coverage, and their own records have the known errors."], "members": [{"member": "MoO2Cl2", "note": "3d5/2 of Mo in MoO2Cl2, bonded to 2 O and 2 Cl, and to Ru of the surface; its own record has a doubt; its sort is unchecked against measurements", "r²SCAN": 229.06, "RPBE": 228.92, "PBEsol": 228.9}, {"member": "MoCl5", "note": "3d5/2 of Mo in MoCl5, bonded to 5 Cl, and to 3 Ru of the surface; its own record has a doubt; its sort is unchecked against measurements", "r²SCAN": 228.5, "RPBE": 228.34, "PBEsol": 228.33}, {"member": "MoF6", "note": "3d5/2 of Mo in MoF6, bonded to 6 F, and to Ru of the surface; its sort is unchecked against measurements", "r²SCAN": 230.41, "RPBE": 230.26, "PBEsol": 230.27}, {"member": "Mo(C6H6)2", "note": "3d5/2 of Mo in Mo(C6H6)2, bonded to 8 C, and to 4 Ru of the surface; its own record has a doubt; its sort is unchecked against measurements", "r²SCAN": 227.96, "RPBE": 227.93, "PBEsol": 227.95}, {"member": "Mo(NMe2)4", "note": "3d5/2 of Mo in Mo(NMe2)4, bonded to 4 N, and to 3 Ru of the surface; its sort is unchecked against measurements", "r²SCAN": 228.82, "RPBE": 228.72, "PBEsol": 228.7}, {"member": "Mo(NtBu)2(NMe2)2", "note": "3d5/2 of Mo in Mo(NtBu)2(NMe2)2, bonded to 4 N, and to Ru of the surface; its own record has a doubt; its sort is unchecked against measurements", "r²SCAN": 228.8, "RPBE": 228.69, "PBEsol": 228.67}], "agreement": {"margin": 0.1, "all methods": {"on_each_member's_sign": {"agree": 6, "disagree": 0}, "on_each_pair's_order": {"agree": 14, "disagree": 0, "too_close_to_tell": 1}}, "RPBE against r²SCAN": {"on_each_member's_sign": {"agree": 6, "disagree": 0}, "on_each_pair's_order": {"agree": 14, "disagree": 0, "too_close_to_tell": 1}, "mean_difference": -0.115, "mean_absolute_difference_as_percent_of_the_mean_size": 0.1, "mean_absolute_difference_in_changes_between_members_as_percent_of_their_mean_size": 5.9}, "PBEsol against r²SCAN": {"on_each_member's_sign": {"agree": 6, "disagree": 0}, "on_each_pair's_order": {"agree": 14, "disagree": 0, "too_close_to_tell": 1}, "mean_difference": -0.122, "mean_absolute_difference_as_percent_of_the_mean_size": 0.1, "mean_absolute_difference_in_changes_between_members_as_percent_of_their_mean_size": 6.7}}}, {"quantity": "shift of the named atom's line from the free molecule's, in eV", "methods_and_checks": ["Plane-wave PAW DFT in VASP 6.6.1, as the difference of total energies with and without a core hole, corrected on a surface for the hole's periodic images. Each functional takes the same structure, which r²SCAN+rVV10 in our DFT code relaxed, mostly from a learned potential's proposal. Each element's binding energies are tied to one measured line, so the functionals' agreement on their size shows little, and it's their changes between members that test them. The runs have a frozen core, and on our test molecules r²SCAN's 2p shifts of Al, Si, P and S were on average 6 to 7% larger than all-electron PySCF's, by up to 0.6 eV, and some metals' were off by as large a share or more. A small shift whose initial- and final-state parts nearly cancel can be off by a larger one. A member with unlike atoms of an element gives the sort that its note names. Unless the quantity names an element, that atom can be of another element from one member to the next, as the one that binds comes first. Outside metals each face has its own zero, its vacuum level, so a change of binding energy between faces includes that of their potentials, and spectra wouldn't show it as it stands. Members can differ in their site and coverage, and their own records have the known errors."], "members": [{"member": "MoO2Cl2", "note": "3d5/2 of Mo in MoO2Cl2, bonded to 2 O and 2 Cl, and to Ru of the surface; counted from free MoO2Cl2's Mo bonded to 2 O and 2 Cl; its own record has a doubt; its sort is unchecked against measurements", "r²SCAN": -5.5, "RPBE": -5.36, "PBEsol": -5.07}, {"member": "MoF6", "note": "3d5/2 of Mo in MoF6, bonded to 6 F, and to Ru of the surface; counted from free MoF6's Mo bonded to 6 F; its sort is unchecked against measurements", "r²SCAN": -8.22, "RPBE": -7.79, "PBEsol": -7.47}, {"member": "Mo(C6H6)2", "note": "3d5/2 of Mo in Mo(C6H6)2, bonded to 8 C, and to 4 Ru of the surface; counted from free Mo(C6H6)2's Mo bonded to 12 C; its own record has a doubt; its sort is unchecked against measurements", "r²SCAN": 0.58, "RPBE": 0.35, "PBEsol": 0.56}, {"member": "Mo(NMe2)4", "note": "3d5/2 of Mo in Mo(NMe2)4, bonded to 4 N, and to 3 Ru of the surface; counted from free Mo(NMe2)4's Mo bonded to 4 N; its sort is unchecked against measurements", "r²SCAN": 0.37, "RPBE": 0.26, "PBEsol": 0.6}, {"member": "Mo(NtBu)2(NMe2)2", "note": "3d5/2 of Mo in Mo(NtBu)2(NMe2)2, bonded to 4 N, and to Ru of the surface; counted from free Mo(NtBu)2(NMe2)2's Mo bonded to 4 N; its own record has a doubt; its sort is unchecked against measurements", "r²SCAN": -1.32, "RPBE": -1.31, "PBEsol": -0.99}], "agreement": {"margin": 0.1, "all methods": {"on_each_member's_sign": {"agree": 5, "disagree": 0}, "on_each_pair's_order": {"agree": 9, "disagree": 0, "too_close_to_tell": 1}}, "RPBE against r²SCAN": {"on_each_member's_sign": {"agree": 5, "disagree": 0}, "on_each_pair's_order": {"agree": 9, "disagree": 0, "too_close_to_tell": 1}, "mean_difference": 0.048, "mean_absolute_difference_as_percent_of_the_mean_size": 5.8, "mean_absolute_difference_in_changes_between_members_as_percent_of_their_mean_size": 6.7}, "PBEsol against r²SCAN": {"on_each_member's_sign": {"agree": 5, "disagree": 0}, "on_each_pair's_order": {"agree": 9, "disagree": 0, "too_close_to_tell": 1}, "mean_difference": 0.344, "mean_absolute_difference_as_percent_of_the_mean_size": 11.0, "mean_absolute_difference_in_changes_between_members_as_percent_of_their_mean_size": 7.4}}}, {"quantity": "Cl 2p3/2 binding energy from the Fermi level, in eV", "methods_and_checks": ["Plane-wave PAW DFT in VASP 6.6.1, as the difference of total energies with and without a core hole, corrected on a surface for the hole's periodic images. Each functional takes the same structure, which r²SCAN+rVV10 in our DFT code relaxed, mostly from a learned potential's proposal. Each element's binding energies are tied to one measured line, so the functionals' agreement on their size shows little, and it's their changes between members that test them. The runs have a frozen core, and on our test molecules r²SCAN's 2p shifts of Al, Si, P and S were on average 6 to 7% larger than all-electron PySCF's, by up to 0.6 eV, and some metals' were off by as large a share or more. A small shift whose initial- and final-state parts nearly cancel can be off by a larger one. A member with unlike atoms of an element gives the sort that its note names. Unless the quantity names an element, that atom can be of another element from one member to the next, as the one that binds comes first. Outside metals each face has its own zero, its vacuum level, so a change of binding energy between faces includes that of their potentials, and spectra wouldn't show it as it stands. Members can differ in their site and coverage, and their own records have the known errors."], "members": [{"member": "MoO2Cl2", "note": "2p3/2 of Cl in MoO2Cl2, bonded to Mo, and to 2 Ru of the surface; its own record has a doubt; its sort is unchecked against measurements", "r²SCAN": 198.74, "RPBE": 198.78, "PBEsol": 198.84}, {"member": "MoCl5", "note": "2p3/2 of Cl in MoCl5, bonded to Mo, and to 2 Ru of the surface; its sort is unchecked against measurements", "r²SCAN": 198.81, "RPBE": 198.87, "PBEsol": 198.94}], "agreement": {"margin": 0.1, "all methods": {"on_each_member's_sign": {"agree": 2, "disagree": 0}, "on_each_pair's_order": {"agree": 0, "disagree": 0, "too_close_to_tell": 1}}, "RPBE against r²SCAN": {"on_each_member's_sign": {"agree": 2, "disagree": 0}, "on_each_pair's_order": {"agree": 0, "disagree": 0, "too_close_to_tell": 1}, "mean_difference": 0.05, "mean_absolute_difference_as_percent_of_the_mean_size": 0.0, "mean_absolute_difference_in_changes_between_members_as_percent_of_their_mean_size": null}, "PBEsol against r²SCAN": {"on_each_member's_sign": {"agree": 2, "disagree": 0}, "on_each_pair's_order": {"agree": 0, "disagree": 0, "too_close_to_tell": 1}, "mean_difference": 0.115, "mean_absolute_difference_as_percent_of_the_mean_size": 0.1, "mean_absolute_difference_in_changes_between_members_as_percent_of_their_mean_size": null}}}, {"quantity": "shift from the substrate's own line, of a surface atom that the species has changed, in eV", "methods_and_checks": ["Plane-wave PAW DFT in VASP 6.6.1, as the difference of total energies with and without a core hole, corrected on a surface for the hole's periodic images. Each functional takes the same structure, which r²SCAN+rVV10 in our DFT code relaxed, mostly from a learned potential's proposal. Each element's binding energies are tied to one measured line, so the functionals' agreement on their size shows little, and it's their changes between members that test them. The runs have a frozen core, and on our test molecules r²SCAN's 2p shifts of Al, Si, P and S were on average 6 to 7% larger than all-electron PySCF's, by up to 0.6 eV, and some metals' were off by as large a share or more. A small shift whose initial- and final-state parts nearly cancel can be off by a larger one. A member with unlike atoms of an element gives the sort that its note names. Unless the quantity names an element, that atom can be of another element from one member to the next, as the one that binds comes first. Outside metals each face has its own zero, its vacuum level, so a change of binding energy between faces includes that of their potentials, and spectra wouldn't show it as it stands. Members can differ in their site and coverage, and their own records have the known errors."], "members": [{"member": "MoO2Cl2", "note": "3d5/2 of surface Ru bonded to 9 Ru, and to O of the species; its own record has a doubt; its sort is unchecked against measurements", "r²SCAN": -0.09, "RPBE": -0.08, "PBEsol": -0.06}, {"member": "MoCl5", "note": "3d5/2 of surface Ru bonded to 9 Ru, and to Cl and Mo of the species; its sort is unchecked against measurements", "r²SCAN": -0.22, "RPBE": -0.2, "PBEsol": -0.17}, {"member": "MoF6", "note": "3d5/2 of surface Ru bonded to 9 Ru, and to F and Mo of the species; its sort is unchecked against measurements", "r²SCAN": -0.04, "RPBE": -0.04, "PBEsol": -0.04}, {"member": "Mo(C6H6)2", "note": "3d5/2 of surface Ru bonded to 9 Ru, and to C of the species; its own record has a doubt; its sort is unchecked against measurements", "r²SCAN": -0.32, "RPBE": -0.31, "PBEsol": -0.28}, {"member": "Mo(NMe2)4", "note": "3d5/2 of surface Ru bonded to 9 Ru, and to N and Mo of the species; its sort is unchecked against measurements", "r²SCAN": -0.01, "RPBE": -0.02, "PBEsol": -0.01}, {"member": "Mo(NtBu)2(NMe2)2", "note": "3d5/2 of surface Ru bonded to 9 Ru, and to N of the species; its own record has a doubt; its sort is unchecked against measurements", "r²SCAN": -0.25, "RPBE": -0.24, "PBEsol": -0.21}], "agreement": {"margin": 0.1, "all methods": {"on_each_member's_sign": {"agree": 3, "disagree": 0, "too_close_to_tell": 3}, "on_each_pair's_order": {"agree": 9, "disagree": 0, "too_close_to_tell": 6}}, "RPBE against r²SCAN": {"on_each_member's_sign": {"agree": 3, "disagree": 0, "too_close_to_tell": 3}, "on_each_pair's_order": {"agree": 9, "disagree": 0, "too_close_to_tell": 6}, "mean_difference": 0.00667, "mean_absolute_difference_as_percent_of_the_mean_size": 6.5, "mean_absolute_difference_in_changes_between_members_as_percent_of_their_mean_size": 7.8}, "PBEsol against r²SCAN": {"on_each_member's_sign": {"agree": 3, "disagree": 0, "too_close_to_tell": 3}, "on_each_pair's_order": {"agree": 9, "disagree": 0, "too_close_to_tell": 6}, "mean_difference": 0.0267, "mean_absolute_difference_as_percent_of_the_mean_size": 17.2, "mean_absolute_difference_in_changes_between_members_as_percent_of_their_mean_size": 16.5}}}, {"quantity": "C 1s binding energy from the Fermi level, in eV", "methods_and_checks": ["Plane-wave PAW DFT in VASP 6.6.1, as the difference of total energies with and without a core hole, corrected on a surface for the hole's periodic images. Each functional takes the same structure, which r²SCAN+rVV10 in our DFT code relaxed, mostly from a learned potential's proposal. Each element's binding energies are tied to one measured line, so the functionals' agreement on their size shows little, and it's their changes between members that test them. The runs have a frozen core, and on our test molecules r²SCAN's 2p shifts of Al, Si, P and S were on average 6 to 7% larger than all-electron PySCF's, by up to 0.6 eV, and some metals' were off by as large a share or more. A small shift whose initial- and final-state parts nearly cancel can be off by a larger one. A member with unlike atoms of an element gives the sort that its note names. Unless the quantity names an element, that atom can be of another element from one member to the next, as the one that binds comes first. Outside metals each face has its own zero, its vacuum level, so a change of binding energy between faces includes that of their potentials, and spectra wouldn't show it as it stands. Members can differ in their site and coverage, and their own records have the known errors."], "members": [{"member": "Mo(C6H6)2", "note": "1s of C in Mo(C6H6)2, bonded to H and 2 C, and to 2 Ru of the surface; its own record has a doubt; its sort is unchecked against measurements", "r²SCAN": 284.67, "RPBE": 284.67, "PBEsol": 284.79}, {"member": "Mo(NMe2)4", "note": "1s of C in Mo(NMe2)4, bonded to 3 H and N; its sort is unchecked against measurements", "r²SCAN": 285.53, "RPBE": 285.46, "PBEsol": 285.42}, {"member": "Mo(NtBu)2(NMe2)2", "note": "1s of C in Mo(NtBu)2(NMe2)2, bonded to 3 H and C, and to Ru of the surface; its own record has a doubt; its sort is unchecked against measurements", "r²SCAN": 284.32, "RPBE": 284.32, "PBEsol": 284.3}], "agreement": {"margin": 0.1, "all methods": {"on_each_member's_sign": {"agree": 3, "disagree": 0}, "on_each_pair's_order": {"agree": 3, "disagree": 0}}, "RPBE against r²SCAN": {"on_each_member's_sign": {"agree": 3, "disagree": 0}, "on_each_pair's_order": {"agree": 3, "disagree": 0}, "mean_difference": -0.0233, "mean_absolute_difference_as_percent_of_the_mean_size": 0.0, "mean_absolute_difference_in_changes_between_members_as_percent_of_their_mean_size": 5.8}, "PBEsol against r²SCAN": {"on_each_member's_sign": {"agree": 3, "disagree": 0}, "on_each_pair's_order": {"agree": 3, "disagree": 0}, "mean_difference": -0.00333, "mean_absolute_difference_as_percent_of_the_mean_size": 0.0, "mean_absolute_difference_in_changes_between_members_as_percent_of_their_mean_size": 19.0}}}, {"quantity": "N 1s binding energy from the Fermi level, in eV", "methods_and_checks": ["Plane-wave PAW DFT in VASP 6.6.1, as the difference of total energies with and without a core hole, corrected on a surface for the hole's periodic images. Each functional takes the same structure, which r²SCAN+rVV10 in our DFT code relaxed, mostly from a learned potential's proposal. Each element's binding energies are tied to one measured line, so the functionals' agreement on their size shows little, and it's their changes between members that test them. The runs have a frozen core, and on our test molecules r²SCAN's 2p shifts of Al, Si, P and S were on average 6 to 7% larger than all-electron PySCF's, by up to 0.6 eV, and some metals' were off by as large a share or more. A small shift whose initial- and final-state parts nearly cancel can be off by a larger one. A member with unlike atoms of an element gives the sort that its note names. Unless the quantity names an element, that atom can be of another element from one member to the next, as the one that binds comes first. Outside metals each face has its own zero, its vacuum level, so a change of binding energy between faces includes that of their potentials, and spectra wouldn't show it as it stands. Members can differ in their site and coverage, and their own records have the known errors."], "members": [{"member": "Mo(NMe2)4", "note": "1s of N in Mo(NMe2)4, bonded to 2 C and Mo, and to Ru of the surface; its sort is unchecked against measurements", "r²SCAN": 398.98, "RPBE": 399.0, "PBEsol": 399.15}, {"member": "Mo(NtBu)2(NMe2)2", "note": "1s of N in Mo(NtBu)2(NMe2)2, bonded to C and Mo, and to 2 Ru of the surface; its own record has a doubt; its sort is unchecked against measurements", "r²SCAN": 397.05, "RPBE": 397.16, "PBEsol": 397.38}], "agreement": {"margin": 0.1, "all methods": {"on_each_member's_sign": {"agree": 2, "disagree": 0}, "on_each_pair's_order": {"agree": 1, "disagree": 0}}, "RPBE against r²SCAN": {"on_each_member's_sign": {"agree": 2, "disagree": 0}, "on_each_pair's_order": {"agree": 1, "disagree": 0}, "mean_difference": 0.065, "mean_absolute_difference_as_percent_of_the_mean_size": 0.0, "mean_absolute_difference_in_changes_between_members_as_percent_of_their_mean_size": 4.7}, "PBEsol against r²SCAN": {"on_each_member's_sign": {"agree": 2, "disagree": 0}, "on_each_pair's_order": {"agree": 1, "disagree": 0}, "mean_difference": 0.25, "mean_absolute_difference_as_percent_of_the_mean_size": 0.1, "mean_absolute_difference_in_changes_between_members_as_percent_of_their_mean_size": 8.3}}}]}